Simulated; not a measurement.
{"defect": "interstitial O", "place": "4.8 Å into the amorphous SiO₂ from interface 2, amorphous La₂O₃ over amorphous SiO₂", "stack": "amorphous La₂O₃ on amorphous SiO₂", "series": ["interstitial O in a stack of amorphous La₂O₃ on amorphous SiO₂, by its depth at interface 1, amorphous La₂O₃ under amorphous SiO₂"], "model": "The clean cell has 195 atoms and is 11.0 × 11.0 Å in the plane. It repeats 13 Å of amorphous La₂O₃ and 13 Å of amorphous SiO₂, with no vacuum. The periodic stack has 13 Å of amorphous La₂O₃ and 13 Å of amorphous SiO₂, with two abrupt interfaces and no hydrogen. Both glasses were melted and quenched together, with walls to keep their cations from mixing, on the learned potential NEP89, and then annealed on the learned potential PET-MAD, while a restraint kept the layers from polarising along the normal. This one was chosen from 8 that r²SCAN relaxed, by their energies, gaps, built-in fields and odd coordinations. r²SCAN aged it by keeping whichever of 280 local disturbances lowered it, and relaxed its atoms and its period at a fixed area. It is one model of many possible local structures.", "method": "Plane-wave PAW DFT in our DFT code, with waves that fade out about a cutoff of 510 eV and end at 561, the one k-point (¼, ¼, ¼) and 0.01 eV of Gaussian smearing. The meta-GGA r²SCAN and the screened hybrid HSE06 each relaxed all the atoms, at a fixed lattice. The learned potential PET-MAD, which knows no charge, relaxed 74 starts near this site and proposed 28 forms. Rough neutral single points, and then the relaxed states' orbitals, suggested which charges could be stable with the Fermi level between about -1.6 and 5.2 eV on HSE06's scale below. No charge past ±4 was tried, nor past ±2 in a cell that differs from the clean one only by an O atom or an added H. r²SCAN relaxed the likeliest forms, and some that were built by rule, with the charge +1, 0, −1 or −2. In each charge that it held, it also relaxed any new form among the lowest two that another learned potential found from those forms and 32 or more distortions. That search had two rounds, whose starts and forms are counted together, repeats included. The second had more and other distortions, and handed up to twice as many forms to r²SCAN. In the end, in the model of the images, one Gaussian and its dipole were replaced, unless that gave a lower energy, by three Gaussian charges of either sign, at the defect's centre and 4 Å above and below it, which add up to its own and are fitted to the far atoms' potential. The forms were then ranked again. HSE06 relaxed the lowest of them and further starts, with the charge 0, −1 or −2. Each charge's lowest state was then solved again, in every functional, with a free spin and a search for lower electronic states. A charge counts only if it stays at the defect. Its periodic images are removed by this study's own solution of Komsa and Pasquarello's model, with a Gaussian charge and a fitted dipole between layers of calculated permittivity, lined up at the far atoms. As a check, HSE06 relaxed each state again in a cell of twice the area, without that search. A layer's band edges are calculated apart, in the same functional on a k-mesh, and lined up by the potential at its inner atoms. They are the bulk material's, and lack a thin layer's confinement, though a monolayer's are those of the lone sheet. A crystal's have r²SCAN's shift from spin–orbit coupling, which nothing else has, and a glass's lie in the tails of its bands. No energy has vibrations or temperature.", "known_errors": "Against 10 measured levels of dangling bonds at Si and SiC under SiO₂, HSE06 was 0.58 eV off on average (28% of the gap). That failed our check, as it did no better between like cases than predicting no change. On Si its +1/0 levels were on average 0.31 eV too low (28%), and its 0/−1 levels 0.13 eV too high (12%). On SiC those of a C adatom over a second-layer C, which may not be the measured centre, were 2.01 eV too high (62%). Against 46 measured levels of main-group defects in bulk crystals, placed in the middle of such stacks' channels, HSE06 gave a value for 43, and was 0.13 eV off on average (7% of the gap). That missed our marks, but beat predicting no change between like cases. Against 24 measured levels of transition metals placed likewise, HSE06 was 0.18 eV off on average (13% of the gap). That passed our check. Against 9 measured levels in insulators, which are less surely assigned, HSE06 gave a value for 7, and was 0.54 eV off on average (8% of the insulator's calculated gap), mostly too low. That missed our marks, but beat predicting no change between like cases. Against 36 measured valence offsets at insulators, HSE06 was 0.73 eV off on average (36% of their size), mostly too low. That missed our marks, but beat predicting no change between like cases. HSE06's isotropic hyperfine couplings were a median of 22% from 9 measured ones. That missed our marks, but beat predicting no change between like cases. A 4×4 k-mesh moved r²SCAN's formation energies of seven defects by up to 0.03 eV (about 1%) in a stack on Si that is 12 Å wide, and a Si vacancy's by 0.18 eV (about 5%) in one of 11 Å. The search for forms had one round unless the method says two, and it can miss a lower one, above all in a glass. After one round, a harder search put some charge over 0.1 eV lower in r²SCAN in 18 of 70 random defects, by 0.55 eV on average (19% of those formation energies) and up to 1.3. After two, a third round did so in 8 of 50 others, by 0.47 eV on average (23% of those formation energies) and up to 1.0. A state with fewer than two unpaired electrons had our DFT code's light search for lower electronic states, and its standard one lowered none of 180 such states. In 139 defects, VASP's r²SCAN levels on the same structures differed by 0.02 eV on average (0.8% of the first layer's HSE06 gap).", "notes": ["In HSE06 these atoms have left their sites in the clean stack, by up to 1.6 Å: in charge −2, O60. The energies and levels of such a charge include that rearrangement.", "In HSE06's charge −2 the stack has rebonded well beyond the defect, and an atom over 5 Å away has moved by over 1 Å. Its energy and levels include that rearrangement.", "In HSE06's charge −2 the added atom has displaced one of the stack's own, which leaves O43 as the interstitial. The place given is that one's, but the near atoms are centred on the added atom.", "The defect may have further levels in its own layer's wider gap, since a charge whose orbital lies in the bands of amorphous La₂O₃ can't be kept on it here.", "In charge −2 it lies 1.9 Å into the amorphous SiO₂ from interface 1, amorphous La₂O₃ under amorphous SiO₂."], "conventions": "Edges, levels and orbitals count from each functional's own valence edge of amorphous La₂O₃, where that layer comes nearest to the defect. A formation energy has the Fermi level there, and exchanges atoms with O₂ molecules. Atoms keep their numbers in the clean stack. The near atoms' places count from the defect's centre, with z across the layers. Each is at its periodic image nearest that, so a bond may cross the cell's edge. An IAO charge is an atom's charge in our DFT code's intrinsic atomic orbitals. A distortion includes any shift of whole layers against each other, which so small a cell can exaggerate.", "band_edges_eV": {"HSE06": {"amorphous La₂O₃": {"valence": 0.0, "conduction": 4.72}, "amorphous SiO₂": {"valence": -2.21, "conduction": 5.26}}, "HISS": {"amorphous La₂O₃": {"valence": 0.0, "conduction": 5.35}, "amorphous SiO₂": {"valence": -2.5, "conduction": 6.04}}, "TASK": {"amorphous La₂O₃": {"valence": 0.0, "conduction": 4.85}, "amorphous SiO₂": {"valence": -2.27, "conduction": 6.22}}, "r²SCAN": {"amorphous La₂O₃": {"valence": 0.0, "conduction": 3.73}, "amorphous SiO₂": {"valence": -2.04, "conduction": 4.32}}}, "lowest held charges as the Fermi level rises through the gap of amorphous La₂O₃": {"HSE06": ["0", "−2"], "HISS": ["0", "−2"], "TASK": ["0", "−2"], "r²SCAN": ["0", "−2"]}, "charge_transition_levels": [{"charges": "0/−1", "eV": {"HSE06": 1.76, "HISS": 2.12, "TASK": 0.99, "r²SCAN": 0.89}, "against amorphous La₂O₃": {"in the gap": ["HSE06", "HISS", "TASK", "r²SCAN"]}, "in_HSE06": {"both_charges_can_be_the_lowest": false, "note": "The two charges differ in their bonds, so the distortion and any relaxation energy include that rebonding, which may have a barrier.", "from the edges of amorphous La₂O₃, eV": {"over_valence": 1.76, "under_conduction": 2.96}, "from the edges of amorphous SiO₂, eV": {"over_valence": 3.97, "under_conduction": 3.5}, "eV in a cell of twice the area": 1.7}}, {"charges": "0/−2", "eV": {"HSE06": 1.21, "HISS": 1.61, "TASK": 0.42, "r²SCAN": 0.45}, "against amorphous La₂O₃": {"in the gap": ["HSE06", "HISS", "TASK", "r²SCAN"]}, "in_HSE06": {"both_charges_can_be_the_lowest": true, "mass_weighted_distortion_angstrom_root_u": 26.5, "note": "The two charges differ in their bonds, so the distortion and any relaxation energy include that rebonding, which may have a barrier.", "from the edges of amorphous La₂O₃, eV": {"over_valence": 1.21, "under_conduction": 3.51}, "from the edges of amorphous SiO₂, eV": {"over_valence": 3.42, "under_conduction": 4.05}, "eV in a cell of twice the area": 1.16}}, {"charges": "−1/−2", "eV": {"HSE06": 0.66, "HISS": 1.1, "TASK": -0.15, "r²SCAN": 0.01}, "against amorphous La₂O₃": {"in the gap": ["HSE06", "HISS", "r²SCAN"], "under the valence edge": ["TASK"]}, "in_HSE06": {"both_charges_can_be_the_lowest": false, "mass_weighted_distortion_angstrom_root_u": 26.4, "note": "The two charges differ in their bonds, so the distortion and any relaxation energy include that rebonding, which may have a barrier.", "from the edges of amorphous La₂O₃, eV": {"over_valence": 0.66, "under_conduction": 4.06}, "from the edges of amorphous SiO₂, eV": {"over_valence": 2.87, "under_conduction": 4.6}, "at the fixed atoms of charge −1": {"vertical_level_eV": 5.16, "relaxation_energy_eV": 4.5}, "eV in a cell of twice the area": 0.62}}], "U = E(q+1) + E(q−1) − 2E(q), in eV, by q": {"−1": {"HSE06": -1.1, "HISS": -1.02, "TASK": -1.14, "r²SCAN": -0.88}}, "charge_states": [{"charge": "0", "formation_energy_eV": {"HSE06": 1.46, "HISS": 1.47, "r²SCAN": 1.4}, "in_HSE06": {"net_spin_moment_mu_B": 0, "atoms": [{"atom": "O196", "bonds_angstrom": {"O173": 1.435, "Si109": 1.648}, "bond_angles_degrees": [107.9], "iao_charge": -0.47}, {"atom": "Si109", "bonds_angstrom": {"O149": 1.596, "O164": 1.598, "O69": 1.613, "O196": 1.648}, "bond_angles_degrees": [106.0, 107.7, 108.5, 108.9, 109.8, 115.9], "iao_charge": 1.84, "iao_charge_in_the_clean_stack": 1.85}, {"atom": "O173", "bonds_angstrom": {"O196": 1.435, "Si105": 1.658}, "bond_angles_degrees": [117.5], "iao_charge": -0.48, "iao_charge_in_the_clean_stack": -0.91}], "new_bonds_angstrom": {"Si109–O196": 1.65, "O173–O196": 1.44}, "broken_bonds_angstrom": {"Si109–O173": 2.5}, "largest_move_of_a_host_atom_angstrom": {"within 5 Å": 0.74, "beyond": 0.41}, "localised_orbitals": [{"eV": -1.76, "spin": "both", "filling": 1.0, "share_on_the_near_atoms": 0.74, "largest_shares": {"O196": 0.31, "O173": 0.29, "O61": 0.05}}], "included_correction_for_periodic_images_eV": 0.0, "near_atoms_angstrom": {"O196": [0.0, 0.0, 0.0], "O173": [0.28, 0.66, 1.24], "Si109": [1.38, 0.0, -0.9], "O149": [1.07, -0.88, -2.19], "O69": [1.68, 1.53, -1.33], "Si105": [0.23, 2.32, 1.26], "O164": [2.68, -0.6, -0.18], "O65": [-0.74, 2.9, 0.11], "O127": [-0.56, -3.16, -1.08], "O61": [1.76, 2.87, 1.12], "O179": [-2.09, -1.52, -2.49], "O37": [-0.27, 2.76, 2.71], "O182": [2.68, -2.06, 1.95], "Si121": [3.44, -1.81, 0.54], "O156": [0.69, -3.7, 1.28], "Si103": [-1.17, -2.86, -2.57], "O174": [0.46, -2.15, 3.39]}}, "change of HSE06's formation energy in a cell of twice the area, eV": 0.05, "higher_forms_without_the_electronic_search": {"r²SCAN": [{"eV_higher": 0.28, "net_spin_moment_mu_B": 0, "new_bonds_angstrom": {"Si109–O196": 1.66, "O149–O196": 1.47}, "broken_bonds_angstrom": {"Si109–O149": 2.26}}, {"eV_higher": 0.33, "net_spin_moment_mu_B": 0, "new_bonds_angstrom": {"O43–O149": 1.47, "Si109–O196": 1.62, "Si123–O196": 1.63}, "broken_bonds_angstrom": {"O43–Si123": 2.56, "Si109–O149": 3.92}}, {"eV_higher": 0.38, "net_spin_moment_mu_B": 0, "new_bonds_angstrom": {"La9–O143": 3.14, "Si103–O196": 1.66, "O179–O196": 1.47}, "broken_bonds_angstrom": {"Si103–O179": 2.49}}, {"eV_higher": 1.82, "net_spin_moment_mu_B": 0, "new_bonds_angstrom": {"Si103–O196": 1.9, "O149–O196": 1.52}}]}}, {"charge": "−1", "formation_energy_eV": {"HSE06": 3.22, "HISS": 3.59, "r²SCAN": 2.3}, "in_HSE06": {"net_spin_moment_mu_B": 1, "atoms": [{"atom": "O196", "bonds_angstrom": {"Si109": 1.649}, "iao_charge": -0.55}], "new_bonds_angstrom": {"Si109–O196": 1.65}, "largest_move_of_a_host_atom_angstrom": {"within 5 Å": 0.48, "beyond": 0.33}, "hirshfeld_spins": {"O196": 0.83}, "hyperfine_couplings_MHz": [{"atom": "O196", "isotope": "O-17", "isotropic": -44.4, "principal_values": [-319.0, 91.2, 94.8]}, {"atom": "O173", "isotope": "O-17", "isotropic": -47.0, "principal_values": [-80.4, -30.5, -30.3]}, {"atom": "Si109", "isotope": "Si-29", "isotropic": 46.0, "principal_values": [43.9, 46.5, 47.7]}, {"atom": "O149", "isotope": "O-17", "isotropic": -21.4, "principal_values": [-35.7, -14.3, -14.2]}], "localised_orbitals": [{"eV": -0.81, "spin": "up", "filling": 1.0, "share_on_the_near_atoms": 0.54, "largest_shares": {"O196": 0.34, "O149": 0.07, "O173": 0.06}}, {"eV": -0.27, "spin": "down", "filling": 1.0, "share_on_the_near_atoms": 0.92, "largest_shares": {"O196": 0.72}}, {"eV": 4.29, "spin": "down", "filling": 0.0, "share_on_the_near_atoms": 0.98, "largest_shares": {"O196": 0.79}}], "included_correction_for_periodic_images_eV": 0.16, "near_atoms_angstrom": {"O196": [-0.44, -0.47, -0.49], "Si109": [1.12, 0.05, -0.65], "O173": [0.75, 0.78, 0.9], "O69": [1.58, 1.52, -1.31], "O149": [1.19, -0.77, -2.18], "Si105": [0.41, 2.31, 1.13], "O164": [2.51, -0.7, -0.13], "O65": [-0.68, 2.92, 0.07], "O127": [-0.59, -3.21, -1.09], "O179": [-2.11, -1.53, -2.53], "O37": [-0.16, 2.68, 2.61], "O61": [1.84, 3.13, 1.07], "Si121": [3.39, -1.81, 0.53], "O156": [0.71, -3.71, 1.29], "Si103": [-1.16, -2.85, -2.57], "O182": [2.76, -2.13, 2.01], "O174": [0.49, -2.18, 3.4]}}, "change of HSE06's formation energy in a cell of twice the area, eV": -0.01, "higher_forms_without_the_electronic_search": {"HSE06": [{"eV_higher": 0.28, "net_spin_moment_mu_B": 1, "new_bonds_angstrom": {"Si99–O149": 1.74, "Si109–O196": 1.61, "Si123–O196": 1.64}, "broken_bonds_angstrom": {"Si109–O149": 3.24, "Si123–O149": 2.59}}], "r²SCAN": [{"eV_higher": 0.25, "net_spin_moment_mu_B": 1, "new_bonds_angstrom": {"Si99–O149": 1.73, "Si109–O196": 1.61, "Si123–O196": 1.64}, "broken_bonds_angstrom": {"Si109–O149": 3.21, "Si123–O149": 2.58}}, {"eV_higher": 0.7, "net_spin_moment_mu_B": 1, "new_bonds_angstrom": {"Si109–O196": 1.59, "Si123–O196": 1.72}, "broken_bonds_angstrom": {"Si109–O149": 3.27}}, {"eV_higher": 0.74, "net_spin_moment_mu_B": 1, "new_bonds_angstrom": {"La9–O143": 3.1, "Si103–O196": 1.67}}, {"eV_higher": 0.78, "net_spin_moment_mu_B": 1, "new_bonds_angstrom": {"Si103–O196": 1.71, "Si123–O196": 1.83}}]}}, {"charge": "−2", "formation_energy_eV": {"HSE06": 3.88, "HISS": 4.68, "r²SCAN": 2.3}, "in_HSE06": {"net_spin_moment_mu_B": 0, "atoms": [{"atom": "O196", "bonds_angstrom": {"Si109": 1.607, "Si123": 1.631}, "bond_angles_degrees": [140.5], "iao_charge": -0.94}, {"atom": "La8", "bonds_angstrom": {"O132": 2.263, "O153": 2.286, "O66": 2.348, "O178": 2.478, "O168": 2.761}, "iao_charge": 1.09, "iao_charge_in_the_clean_stack": 1.1}, {"atom": "O56", "bonds_angstrom": {"La10": 2.293, "La22": 2.362, "La30": 2.412}, "bond_angles_degrees": [103.7, 104.2, 123.3], "iao_charge": -0.72, "iao_charge_in_the_clean_stack": -0.73}, {"atom": "O43", "bonds_angstrom": {"Si99": 1.566, "La36": 2.324}, "bond_angles_degrees": [128.6], "iao_charge": -0.9, "iao_charge_in_the_clean_stack": -0.92}, {"atom": "Si123", "bonds_angstrom": {"O149": 1.572, "O130": 1.611, "O77": 1.616, "O196": 1.631}, "bond_angles_degrees": [101.1, 104.5, 107.7, 112.5, 114.0, 117.3], "iao_charge": 1.84, "iao_charge_in_the_clean_stack": 1.84}, {"atom": "O60", "bonds_angstrom": {"Si124": 1.563, "La36": 2.291}, "bond_angles_degrees": [142.0], "iao_charge": -0.9, "iao_charge_in_the_clean_stack": -0.89}, {"atom": "Si99", "bonds_angstrom": {"O43": 1.566, "O149": 1.626, "O145": 1.636, "O150": 1.644}, "bond_angles_degrees": [101.4, 103.9, 106.9, 111.5, 114.6, 118.1], "iao_charge": 1.79, "iao_charge_in_the_clean_stack": 1.82}, {"atom": "Si109", "bonds_angstrom": {"O69": 1.599, "O196": 1.607, "O164": 1.625, "O173": 1.633}, "bond_angles_degrees": [102.9, 108.5, 109.5, 110.0, 112.5, 113.4], "iao_charge": 1.84, "iao_charge_in_the_clean_stack": 1.85}], "new_bonds_angstrom": {"La5–O183": 2.87, "La15–O172": 2.9, "La36–O43": 2.32, "Si99–O149": 1.63, "Si109–O196": 1.61, "Si123–O196": 1.63}, "broken_bonds_angstrom": {"La8–O56": 3.23, "O43–Si123": 3.99, "O60–Si99": 3.6, "Si109–O149": 3.54}, "largest_move_of_a_host_atom_angstrom": {"within 5 Å": 2.7, "beyond": 2.3}, "included_correction_for_periodic_images_eV": 1.38, "near_atoms_angstrom": {"O173": [0.67, 0.66, 0.28], "Si109": [1.69, 0.11, -0.86], "O196": [1.11, -1.14, -1.69], "Si105": [0.5, 2.17, 0.87], "O65": [-0.53, 2.93, -0.14], "O69": [2.02, 1.3, -1.87], "O164": [3.03, -0.51, -0.17], "O37": [-0.02, 2.41, 2.38], "O179": [-2.11, -1.52, -2.19], "O127": [-0.54, -3.27, -0.97], "O61": [2.03, 2.76, 0.88], "O182": [2.51, -2.0, 1.93], "Si103": [-1.17, -2.83, -2.41], "Si123": [1.48, -2.1, -2.96], "Si121": [3.44, -1.86, 0.61], "O156": [0.59, -3.76, 1.42], "O174": [0.43, -2.31, 3.54], "O77": [0.01, -2.53, -3.47], "O130": [2.27, -3.44, -2.56], "O149": [2.43, -1.38, -3.99], "O150": [3.41, 1.0, -4.12], "Si99": [3.38, -0.44, -4.92], "Si124": [0.86, 2.62, -5.75], "O145": [4.95, -0.9, -4.81], "O43": [2.78, -0.48, -6.36], "La30": [0.3, -4.54, 5.29], "O60": [2.13, 2.46, -6.64], "La36": [3.13, 1.01, -8.11], "O56": [0.24, -4.52, 7.7], "O66": [-0.01, -1.67, 9.8], "La22": [-1.94, -5.27, 8.21], "La10": [2.14, 5.36, 8.33], "O132": [-1.9, -3.69, 9.95], "La8": [0.19, -3.77, 10.84], "O178": [1.91, 5.46, 10.79], "O153": [0.41, -2.48, 12.71], "O168": [-1.42, -5.25, 12.53]}}, "change of HSE06's formation energy in a cell of twice the area, eV": -0.05, "higher_forms_without_the_electronic_search": {"r²SCAN": [{"eV_higher": 0.13, "net_spin_moment_mu_B": 0, "new_bonds_angstrom": {"La5–O183": 2.87, "La15–O172": 3.01, "Si99–O149": 1.6, "Si109–O196": 1.6, "Si123–O196": 1.7}, "broken_bonds_angstrom": {"O60–Si99": 3.89, "Si109–O149": 2.86}}, {"eV_higher": 0.24, "net_spin_moment_mu_B": 0, "new_bonds_angstrom": {"La5–O183": 2.91, "La15–O172": 3.05, "Si99–O149": 1.55, "Si109–O196": 1.61, "Si123–O196": 1.64}, "broken_bonds_angstrom": {"O60–Si99": 4.18, "Si109–O149": 3.14, "Si123–O149": 2.81}}, {"eV_higher": 1.74, "net_spin_moment_mu_B": 0, "new_bonds_angstrom": {"La32–O86": 3.04, "Si103–O196": 1.71, "Si109–O196": 1.61}, "broken_bonds_angstrom": {"La6–O137": 3.16}}, {"eV_higher": 2.88, "net_spin_moment_mu_B": 0, "new_bonds_angstrom": {"La9–O143": 3.05, "Si103–O196": 1.68, "Si123–O196": 1.74}}]}}], "to_add_to_HSE06's_formation_energies_eV": {"with O from amorphous SiO₂ that is in equilibrium with the element Si": 4.29}, "charges_tried_and_not_held": {"r²SCAN": {"+1": "the charge or a change of bonds went elsewhere in the stack"}}, "agreement_of_the_functionals": {"formation_energies_of_one_sign": "3 of 3"}, "run_times": ["r²SCAN relaxation in our DFT code, 14 runs (195 to 196 atoms): 94 to 1,185 s each on 16 vCPUs (AMD EPYC, Intel Xeon).", "search of the defect's forms with the learned potential PET-MAD, 2 runs (196 atoms): 343 to 353 s each on 16 vCPUs (AMD EPYC).", "r²SCAN single point with a search for lower states in our DFT code (195 atoms): 114 s on 16 vCPUs (AMD EPYC).", "r²SCAN rough single points on the proposed forms in our DFT code, 8 runs (196 atoms): 63 to 152 s each on 16 vCPUs (AMD EPYC, AMD EPYC 9755, Intel Xeon, Intel Xeon 6975P-C).", "relaxations with a learned potential, and not DFT, 6 runs (196 atoms): 3 to 16 s each on one shared H100.", "r²SCAN relaxation in our DFT code, 18 runs (195 to 196 atoms): 13 to 37 s each on one H100.", "r²SCAN single point with a search for lower states in our DFT code, 5 runs (196 atoms): 11 to 13 s each on one H100.", "HSE06 relaxation in our DFT code (195 atoms): 438 s on 16 vCPUs (AMD EPYC).", "HSE06 single point with a search for lower states in our DFT code (195 atoms): 28 s on one H200.", "HSE06 relaxation in our DFT code, 8 runs (196 to 391 atoms): 16 to 106 s each on one H100.", "HSE06 single point with a search for lower states in our DFT code, 4 runs (196 atoms): 30 to 61 s each on one H100.", "HISS single point with a search for lower states in our DFT code, 3 runs (196 atoms): 43 to 46 s each on one H100.", "HISS single point with a search for lower states in our DFT code (195 atoms): 43 s on one H200.", "TASK single point with a search for lower states in our DFT code, 3 runs (196 atoms): 12 to 13 s each on one H100.", "TASK single point with a search for lower states in our DFT code (195 atoms): 116 s on 16 vCPUs (AMD EPYC)."]}